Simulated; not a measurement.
{"formula": "CaLaY2Ru", "space_group": "P4/mmm", "property": "Mössbauer parameters", "of": {"nucleus": "99Ru"}, "method": {"name": "r²SCAN", "program": "dft", "known_error": "In our tests its isomer shifts missed 11 measured ones by 0.06 mm/s on average, of a range of 1.9."}, "notes": ["The parameters are for atoms at rest. Velocities are for the γ ray of 89.4 keV. The coupling is eQVzz, for the excited level's tabulated quadrupole moment Q of +231 mb (Stone, IAEA, INDC(NDS)-0833, 2021).", "The isomer shift is against Ru metal, from the density at the nucleus by a straight line that is fitted to the measured shifts of 11 sites. Four of those are complex ions, which we calculated in salts of our own choice. We haven't compared this nucleus's calculated couplings with measured ones."], "structure": {"cell": {"a": 5.517, "c": 5.525}, "sites": [["Ca", "1a", 0, 0, 0], ["La", "1c", 0.5, 0.5, 0], ["Y", "2e", 0, 0.5, 0.5], ["Ru", "1d", 0.5, 0.5, 0.5]], "relaxed_in": "r²SCAN", "starting_structure": "a calculated one from the Alexandria database"}, "values": {"sites": {"Ru": {"isomer_shift_mm_per_s": 0.44, "quadrupole_coupling_mm_per_s": 0.09, "Vzz_1e21_V_per_m2": 1.15, "asymmetry": 0, "Vzz_axis": "along c (towards a neighbouring La)"}}}, "ground_state": {"method": "r²SCAN", "program": "dft", "energy_above_hull_meV_per_atom": 75, "magnetic_order": "none"}, "notes_on_the_results": {"notes": ["By Löwdin's projections, Ru's d orbitals hold 7.63 electrons, and dxy + dx²−y² − (dxz + dyz)/2 − dz² is +0.05, with z along the axis of Vzz. These counts move charge from anions to cations, so they compare only between sites with like neighbours, and to about 0.03 electron. A positive imbalance makes Vzz more positive, but uneven p orbitals, which aren't counted, often outweigh it."]}, "run_times": {"this_property": ["r²SCAN single point with electric field gradients, 2 runs (5 atoms): 23 s (1,024 k-points) and 38 s (2,420 k-points) on 4 vCPUs (Intel Xeon).", "r²SCAN single point (5 atoms, 588 k-points): 23 s on 4 vCPUs (Intel Xeon).", "Together these used 5.6 vCPU-minutes."]}}